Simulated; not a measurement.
{"formula": "Ca4RhAu", "space_group": "C2/c", "property": "optical response and colour of a metal", "method": {"name": "r²SCAN", "program": "dft", "known_error": "In our tests on 21 metals, its reflectance near 633 nm missed the measured one by 4 percentage points in the median, but by 19 to 28 in copper, TiN and AuAl₂, and in an earlier test by 38 in VN."}, "notes": ["The spectrum is that of independent particles, without local fields or spin–orbit coupling. The free electrons' damping isn't calculated, but taken as 0.1 eV. The transitions between bands are smeared by 0.1 eV, and their lifetimes, which would smooth peaks and dips, are left out.", "A reflectance is a flat surface's at normal incidence, and the colour is that of its mirror reflection in daylight. They and ε are means over polarisations. The film is free-standing and has that mean ε, and the sunlight is AM1.5G. The sphere is far smaller than the wavelength, and a value for a range is a mean over photon energy.", "The lowest plasmon is taken as the first energy at which ε₁ rises through zero with an ε₂ under 2, or under 5 if that zero is sharp. The strongest peak of energy loss can lie far higher. Over 8 eV ε₁ often grazes zero, so the plasmon can be many eV wide, and another zero could have counted. Its energy hasn't been tested against measurement."], "structure": {"cell": {"a": 9.286, "b": 13.548, "c": 6.463, "beta": 123.33}, "sites": [["Ca", "8f", 0.121, 0.1735, 0.0916], ["Ca", "8f", 0.2064, 0.4406, 0.2751], ["Rh", "4e", 0, 0.0016, 0.25], ["Au", "4e", 0, 0.6367, 0.25]], "relaxed_in": "r²SCAN", "starting_structure": "a calculated one from the Alexandria database"}, "values": {"unscreened_plasma_energy_of_free_electrons_eV": 2.74, "least_unscreened_plasma_energy_over_polarisations_eV": 2.51, "polarisation_of_plasmon_and_onset": "in the direction in which the crystal conducts best", "lowest_plasmon_eV": 9.53, "interband_onset_eV": null, "reflectance_percent": {"450 nm": 49, "550 nm": 57, "633 nm": 60, "650 nm": 60}, "permittivity_at_633_nm": {"ε1": -6.8, "ε2": 11}, "interband_ε2": {"0.5 eV": 60, "0.75 eV": 41, "1 eV": 30, "1.25 eV": 25, "1.5 eV": 19, "2 eV": 10, "3 eV": 5.3, "5 eV": 3.7}, "plasmonic_quality_−ε1/ε2_at_633_nm": 0.64, "colour_CIELAB": {"L*": 80, "a*": 0, "b*": 7, "C*": 7}, "sunlight_absorbed_by_an_opaque_piece_percent": 39, "daylight_through_a_10_nm_film_percent": 42, "width_of_hyperbolic_range_eV": 0.0, "absorption_of_a_small_sphere_in_water_um2_per_um3": {"400 to 700 nm": 35, "700 to 1350 nm": 6.5}, "mean_interband_ε2_from_800_to_2500_nm": 33}, "ground_state": {"method": "r²SCAN", "program": "dft", "energy_above_hull_meV_per_atom": 0, "magnetic_order": "none"}, "notes_on_the_results": {"notes": ["The free electrons' plasma energy is 2.74 eV (3.1 perpendicular to the ab plane, 2.5 along b and 2.5 along a). The plasmon is given for light polarised in the direction in which the crystal conducts best. That polarisation's ε₁ first rises through zero at 4.04 eV, but with an ε₂ of 2.7 that is too damped to count as a plasmon. With such a loss a zero counts only if its width is under a fifth of its energy, and this one's width is 0.97 eV. The lowest zero that is sharp, or has little loss, is the plasmon at 9.53 eV.", "For light polarised in the direction in which the crystal conducts best, the ε₂ of the transitions between bands is already over 1 at 0.3 eV, the lowest energy that is looked at, so no onset is given. A clear window, in which it stays under 1 just above the plasmon, is looked for only where the plasmon lies under 5 eV.", "At 633 nm, depending on the polarisation, the reflectance runs from 54 to 63%, a contrast of 9 points.", "Between 0.5 and 5 eV, a small sphere of it in water absorbs with its most prominent peak at 3.60 eV, where its cross-section for each volume is 87 μm² per μm³ and ε is −2.2 + 2.9i for the polarisation that absorbs most. The sphere's plasmon needs ε₁ near −3.5 and a small ε₂.", "From 4.66 eV to 5.62 eV, ε₁ is negative for one polarisation and positive for another, and that is the widest of several such stretches. But to count as hyperbolic it has to be larger in size than ε₂ in both, and no such range is 0.05 eV wide. Within that stretch it comes nearest at 5.00 eV, where ε is −0.39 + 3.4i at 25° from a and 0.47 + 4.0i at 58° from c."]}, "run_times": {"this_property": ["r²SCAN single point with independent-particle optics (12 atoms, 192 k-points, 48-point k-mesh for the optics, 221 bands, k·p interpolation between the k-points): 66 s on 16 vCPUs (AMD EPYC)."]}}